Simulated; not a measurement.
{"formula": "Sc2ZrPdCu2Al3", "space_group": "Amm2", "property": "optical response and colour of a metal", "method": {"name": "r²SCAN", "program": "dft", "known_error": "In our tests on 21 metals, its reflectance near 633 nm missed the measured one by 4 percentage points in the median, but by 19 to 28 in copper, TiN and AuAl₂, and in an earlier test by 38 in VN."}, "notes": ["The spectrum is that of independent particles, without local fields or spin–orbit coupling. The free electrons' damping isn't calculated, but taken as 0.1 eV. The transitions between bands are smeared by 0.1 eV, and their lifetimes, which would smooth peaks and dips, are left out.", "A reflectance is a flat surface's at normal incidence, and the colour is that of its mirror reflection in daylight. They and ε are means over polarisations. The film is free-standing and has that mean ε, and the sunlight is AM1.5G. The sphere is far smaller than the wavelength, and a value for a range is a mean over photon energy.", "r²SCAN puts the filled d bands of Cu too high, so any transitions from them begin too low, in a true metal by some tenths of an eV.", "The lowest plasmon is taken as the first energy at which ε₁ rises through zero with an ε₂ under 2, or under 5 if that zero is sharp. The strongest peak of energy loss can lie far higher. Over 8 eV ε₁ often grazes zero, so the plasmon can be many eV wide, and another zero could have counted. Its energy hasn't been tested against measurement."], "structure": {"cell": {"a": 4.092, "b": 11.395, "c": 6.548}, "sites": [["Sc", "4d", 0, 0.2114, 0], ["Zr", "2a", 0, 0, 0.3683], ["Pd", "2a", 0, 0, 0.7968], ["Cu", "4e", 0.5, 0.167, 0.2908], ["Al", "2b", 0.5, 0, 0.0393], ["Al", "4e", 0.5, 0.1223, 0.6653]], "relaxed_in": "r²SCAN", "starting_structure": "a calculated one from the Open Quantum Materials Database"}, "values": {"unscreened_plasma_energy_of_free_electrons_eV": 3.49, "least_unscreened_plasma_energy_over_polarisations_eV": 3.16, "polarisation_of_plasmon_and_onset": "along a", "lowest_plasmon_eV": 14.9, "interband_onset_eV": null, "reflectance_percent": {"450 nm": 51, "550 nm": 50, "633 nm": 52, "650 nm": 52}, "permittivity_at_633_nm": {"ε1": -0.49, "ε2": 18}, "interband_ε2": {"0.5 eV": 78, "0.75 eV": 41, "1 eV": 29, "1.25 eV": 21, "1.5 eV": 19, "2 eV": 17, "3 eV": 11, "5 eV": 10}, "plasmonic_quality_−ε1/ε2_at_633_nm": 0.03, "colour_CIELAB": {"L*": 76, "a*": 0, "b*": 1, "C*": 1}, "sunlight_absorbed_by_an_opaque_piece_percent": 43, "daylight_through_a_10_nm_film_percent": 27, "width_of_hyperbolic_range_eV": 0.0, "absorption_of_a_small_sphere_in_water_um2_per_um3": {"400 to 700 nm": 17, "700 to 1350 nm": 7.1}, "mean_interband_ε2_from_800_to_2500_nm": 34}, "ground_state": {"method": "r²SCAN", "program": "dft", "energy_above_hull_meV_per_atom": 20, "magnetic_order": "none"}, "notes_on_the_results": {"notes": ["The free electrons' plasma energy is 3.49 eV (4.0 along a, 3.2 along b and 3.3 along c). The plasmon is given for light polarised along a, where the crystal conducts best. That polarisation's ε₁ first rises through zero at 1.61 eV, but with an ε₂ of 9.4 that is too damped to count as a plasmon. The lowest zero that is sharp, or has little loss, is the plasmon at 14.90 eV.", "Up to 8 eV, the mean ε₂ of the transitions between bands has a local peak of 10 at 4.9 eV. For light polarised along a, the ε₂ of the transitions between bands is already over 1 at 0.3 eV, the lowest energy that is looked at, so no onset is given. A clear window, in which it stays under 1 just above the plasmon, is looked for only where the plasmon lies under 5 eV.", "At 633 nm, by axis, ε is 3.5 + 13i along a, −2.6 + 20i along b and −2.4 + 20i along c. Depending on the polarisation, it reflects 42% along a, 56% along b and 56% along c, a contrast of 14 points.", "Between 0.5 and 5 eV, a small sphere of it in water absorbs with its most prominent peak at 3.92 eV, where its cross-section for each volume is 53 μm² per μm³ and ε is −1.4 + 5.9i for the polarisation that absorbs most. The sphere's plasmon needs ε₁ near −3.5 and a small ε₂.", "From 1.62 eV to 4.02 eV, ε₁ is negative for one polarisation and positive for another, and that is the widest of several such stretches. But to count as hyperbolic it has to be larger in size than ε₂ in both, and no such range is 0.05 eV wide. Within that stretch it comes nearest at 3.07 eV, where ε is 3.6 + 8.9i along a, −4.2 + 10i along b and −2.2 + 11i along c."]}, "run_times": {"this_property": ["r²SCAN single point with independent-particle optics (9 atoms, 420 k-points, 210-point k-mesh for the optics, 117 bands, k·p interpolation between the k-points): 1.8 min on 4 vCPUs (AMD EPYC)."]}}